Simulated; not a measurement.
{"formula": "La3NbO7", "space_group": "Cmcm", "property": "vacancy", "of": {"defect": "Nb vacancy", "charge": 0}, "method": {"name": "r²SCAN supercell, relaxed in a fixed cell", "program": "dft", "known_error": "In 25 pure metals the vacancy's energy was 0.3 eV from the measured one on average and up to 1.1 eV off, and five vacancies other than O's in compounds with a gap were 0.2 to 1.1 eV too low; no alloy or metallic compound was checked, and of magnetic compounds only two oxides, whose O vacancies were 0.3 and 0.9 eV too high."}, "notes": ["Those differ slightly, which adds to the error of any difference between the runs, and can by itself fail a check.", "It is in a supercell of 66 atoms that repeats every 10.3 Å.", "In the compound the chemical potential of Nb is at most its element's, and wherever it is lower, the vacancy costs less by as much.", "Only the neutral defect was calculated, though in a crystal with a gap a charged one may cost less.", "The remaining notes are on the crystal's structure and ground state.", "A measured crystal that otherwise matches it is reported with a distortion to a lower symmetry, which the calculated one lacks.", "In a wide-gap oxide of Ti, V, Nb, Ta, Mo or W, the gap in r²SCAN is typically 0 to 15% below the measured edge of absorption, by our tests."], "caution": "Some of these results are doubtful; see the notes after them.", "structure": {"cell": {"a": 11.195, "b": 7.56, "c": 7.785}, "sites": [["La", "4a", 0, 0, 0], ["La", "8g", 0.2258, 0.3004, 0.25], ["Nb", "4b", 0, 0.5, 0], ["O", "4c", 0, 0.4352, 0.25], ["O", "8g", 0.13, 0.0254, 0.25], ["O", "16h", 0.1244, 0.3148, 0.5339]], "relaxed_in": "r²SCAN", "starting_structure": "a calculated one from the Materials Project"}, "values": {"formation_energy_with_its_atom_put_in_its_element_eV": 15.24, "the_same_with_no_atom_moved_eV": 18.83, "element_as": "bcc Nb (space group Im-3m)", "change_of_net_moment_muB": 1.0}, "ground_state": {"method": "r²SCAN", "program": "dft", "energy_above_hull_meV_per_atom": 0, "magnetic_order": "none"}, "notes_on_the_results": {"notes": ["Relaxing moves the nearest atoms: 6 O by between 1.13 Å inwards and 0.51 Å outwards. That counts only the distance from the site, and the whole move is up to 1.77 Å. The distances that shorten by 0.4 Å or more, to under 3.6 Å, are 2 La–O from 2.77 to 2.33 Å, 1 O–O from 2.77 to 1.34 Å, 1 O–O from 2.89 to 1.35 Å, 3 La–O from 3.55 to 3.08 Å, 1 La–O from 5.05 to 3.48 Å, 1 O–O from 2.85 to 2.22 Å and 1 more, which may include new bonds.", "The crystal's gap in r²SCAN is 3.34 eV, and the vacancy leaves 1.0 empty states in it, about 0.7 eV above the valence band.", "Many real oxides, nitrides and halides trap a hole on one or two anions beside a cation's vacancy, and a functional without exact exchange tends to spread it. So such a vacancy's empty levels may lie much deeper in the gap, and nothing here shows that it is a shallow acceptor.", "The vacancy is set against the supercell relaxed without it, which lies 0.06 eV under the undistorted crystal. A learned potential (PET-OMat) gave DFT its first guess. It finds the crystal itself ready to distort, as DFT does, so it didn't look for other minima, and one may be lower. Six further starting structures for DFT had a new bond or two between the vacancy's anions. One of those gave the lowest form. Its lead over the other forms may include the crystal's own gain. Also relaxed: the same site from a starting structure with bonded anions, 0.09 eV higher (its largest move is O's 0.83 Å and its shortest new contact is O–O at 1.21 Å); the same site from its first guess, 0.15 eV higher (its largest move is O's 0.75 Å, its shortest new contact is O–O at 1.40 Å and its highest filled level lies about 1.4 eV above the valence band); the same site from a starting structure with bonded anions, 1.58 eV higher (its largest move is O's 1.03 Å, its shortest new contact is O–O at 1.40 Å and its highest filled level lies about 1.0 eV above the valence band); the same site from a starting structure with bonded anions, 1.83 eV higher; the same site from the undistorted crystal, 2.48 eV higher."]}, "run_times": {"this_property": ["The learned potential PET-OMat, relaxations of a supercell with a vacancy (65 atoms, 1 defect position): 47 s on 16 vCPUs (AMD EPYC).", "r²SCAN relaxation in a fixed cell, 17 runs (9 k-points): from 32 s (65 atoms, 8 steps) to 2.2 min (65 atoms, 16 steps) on 16 vCPUs (AMD EPYC), summing to 21 min.", "r²SCAN single point, 21 runs: from 25 s (65 atoms, 9 k-points, spin-polarised) to 81 s (65 atoms, 18 k-points, spin-polarised) on 16 vCPUs (AMD EPYC), summing to 17 min.", "r²SCAN single point, 2 runs (22 atoms): 10 s (3×3×3 k-mesh) and 11 s (54 k-points) on 4 vCPUs.", "r²SCAN single point, 2 runs (65 atoms, 9 k-points, spin-polarised): 98 s to 1.7 min each on 16 vCPUs (AMD EPYC).", "Together these used 11 vCPU-hours.", "Its runs, timed or not, include those on the perfect crystal, but not any shared ones behind its element's energy."]}}